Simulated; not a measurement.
{"formula": "BaPd2In4", "space_group": "Pnma", "property": "plasma frequency and Fermi velocity", "method": {"name": "r²SCAN", "program": "The DFT code and BoltzTraP2 26.3.1", "known_error": "In our tests on 28 metals, its plasma frequencies missed the measured ones by 13% in the median and were mostly too high, most of all in the magnets Fe and FeSn, at 1.7 and 2.6 times the measured."}, "notes": ["BoltzTraP2 interpolated the bands from 2640 irreducible k-points. The sums over the Fermi surface are at 300 K, without spin–orbit coupling. The plasma frequency is Drude's, unscreened. All electrons are taken to have one mean free path λ, which isn't calculated. Correlations that make electrons heavier are left out."], "structure": {"cell": {"a": 18.951, "b": 4.557, "c": 7.958}, "sites": [["Ba", "4c", 0.1178, 0.25, 0.0223], ["Pd", "4c", 0.2359, 0.25, 0.5464], ["Pd", "4c", 0.4616, 0.25, 0.8493], ["In", "4c", 0.095, 0.25, 0.5016], ["In", "4c", 0.2975, 0.25, 0.2334], ["In", "4c", 0.3111, 0.25, 0.8457], ["In", "4c", 0.4612, 0.25, 0.2268]], "relaxed_in": "r²SCAN", "starting_structure": "a calculated one from the Alexandria database"}, "values": {"plasma_frequency_eV": 3.75, "rms_fermi_velocity_1e5_m_per_s": 6.0, "resistivity_times_mean_free_path_1e-16_ohm_m2": 22.1, "lowest_plasma_frequency_eV": 2.58, "highest_plasma_frequency_eV": 5.07, "resistivity_times_mean_free_path_along_best_axis_1e-16_ohm_m2": 12.6, "resistivity_times_mean_free_path_along_worst_axis_1e-16_ohm_m2": 40.0}, "ground_state": {"method": "r²SCAN", "program": "dft", "energy_above_hull_meV_per_atom": 2, "magnetic_order": "none"}, "notes_on_the_results": {"notes": ["The plasma frequency is 5.07 eV along b, 3.12 along a and 2.58 along c, with a root mean square of 3.75. On their own k-mesh, these sums have 0.37 states per eV and atom at the Fermi level.", "The resistivity times λ is 12.6 × 10⁻¹⁶ Ω m² along b, 32.4 along a and 40.0 along c, with a harmonic mean of 22.1."]}, "run_times": {"this_property": ["r²SCAN single point with band energies, 16 runs (28 atoms, 80 k-points): from 40 s (bands at 32 k-points) to 6.4 min (bands at 320 k-points) on 16 vCPUs (Intel Xeon), summing to 48 min.", "BoltzTraP2, band interpolation and Boltzmann transport, 6 runs (28 atoms, 16 bands): from 4 s (72 irreducible k-points) to 60 s (2,640 irreducible k-points) on 4 vCPUs, summing to 87 s.", "Together these used 13 vCPU-hours."]}}